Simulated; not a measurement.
{"fragment": "Rh(CO)2", "formula": "RhC2O2", "face": "Rh(111)", "about": "Part of a network of reactions for the thermal atomic layer deposition of Rh on itself. The slab was cut from the crystal at rev-vdW-DF2's lattice (a = 3.811 Å), and is 6.6 Å thick, with its lowest 50% of atoms held. In rev-vdW-DF2's tests of this slab with Cl, CO and an adatom, a finer k-mesh than the energies' moved an energy of adsorption by up to 0.01 eV (0.6%), a wider cell (where the site was the same) by 0.04 eV (2.1%), and more held layers by 0.06 eV (3.0%), where the percentages are of those energies' mean size. The clean slab has no moment in rev-vdW-DF2, but r²SCAN+rVV10 has a magnetic state that is 3 meV an atom lower, which isn't used.", "method": "Plane-wave PAW DFT. rev-vdW-DF2 made the structures and vibrations, from starts that learned potentials proposed, and r²SCAN+rVV10, optB88-vdW and RPBE are single points on those structures. optB88-vdW is close kin to rev-vdW-DF2, so their agreement shows little, and RPBE has no dispersion, so it binds large fragments too weakly. A star marks what is adsorbed. Each fragment is alone in its cell on a clean face, where a film that grows is crowded and rough. Energies are electronic, with no zero-point energy unless they say so. The slab is Rh64, with its lowest 32 atoms held, in a cell of 1.01 nm² by 25 Å, with a dipole correction. Its k-mesh is 2×2 shifted for structures and 3×3 shifted for energies, which are extrapolated from a Gaussian smearing of 0.2 eV. Each energy had a search for lower electronic states. rev-vdW-DF2's also tested for a magnet, and the other methods have spin only where it found one. Free molecules and solids were relaxed in rev-vdW-DF2 too, in cells and meshes of their own, and each method has one cutoff for them and the slab. Atoms count as bonded within 1.22 times the sum of their covalent radii plus 0.1 Å, and hollows of different stacking aren't told apart. Wavenumbers are with the slab held still, so by the reduced mass the stretch of a bond to one of its atoms is too low, by up to about half where that atom is much the lighter.", "search": "The learned potential PET-MAD relaxed 64 starts, which were made by docking it at random sites. It then tried 32 changes to the lowest. Another learned potential relaxed 96 more starts. DFT relaxed 5 of the proposed structures.", "known_errors": ["Against 9 binding energies of H, O and small molecules on Ru, Rh and Ir, derived from measurements, the mean absolute error was 0.33 eV (29% of the mean size) in rev-vdW-DF2, 0.49 (43%) in r²SCAN+rVV10, 0.33 (29%) in optB88-vdW and 0.29 (25%) in RPBE. In rev-vdW-DF2, all of them were too strong. RPBE's error is mostly that of NH₃ and two alkanes, which it binds too weakly or not at all. In rev-vdW-DF2, 7 differences between them of over 0.2 eV (0.61 on average) were 25% off, and 100% had the right sign. So rev-vdW-DF2 missed our pass mark (0.2 eV and 25%, with differences under 50% off and 85% right in sign). Trends between faces are barely tested. No measured case had a halogen, a precursor or a large ligand, or was on Mo or a compound.", "In all 26 whole reactions that were checked against tabulated enthalpies (of metal halides, carbonyls and RuO₄), all four methods put the way from the gaseous precursor to the film too far uphill, by a mean 1.6 to 1.9 eV a molecule (47% to 57% of the mean size). Their spread doesn't show this error, and how it's shared among the steps is unknown.", "A random 75 early fragments were searched again, about three times as hard and from another seed. In rev-vdW-DF2 that found a state over 0.1 eV lower (3% of a mean formation energy) in 6 of them, by at most 0.8 eV. The larger ones among them had had about 50 to 65 starts on PET-MAD, where later ones have 112."], "first_starts_that_became_something_else_on_PET-MAD": {"Rh(CO)* + CO*": 1}, "formation_energy_eV": {"reaction": "Rh(solid) + 2 CH4(g) + 2 H2O(g) → Rh(CO)2* + 6 H2(g)", "rev-vdW-DF2": 2.54, "r²SCAN+rVV10": 2.74, "optB88-vdW": 2.41, "RPBE": 3.38, "range": "0.97 eV, 35% of their mean size (0.33 eV without RPBE)", "signs": "agree"}, "in_rev-vdW-DF2": {"bonded": "Rh to 3 Rh; C to 1 Rh; C to 3 Rh", "bonds_to_the_slab_Å": {"Rh1–Rh(s)": [2.52, 2.65, 2.67], "C2–Rh(s)": [2.02], "C4–Rh(s)": [2.01, 2.03, 2.1]}, "own_bonds_Å": {"Rh1–C2": 1.92, "C2–O3": 1.18, "Rh1–O5": 2.17, "C4–O5": 1.24}, "bader_charge_e": -0.43, "bader_charges_e": {"Rh1": 0.35, "C2": 0.81, "O3": -1.08, "C4": 0.56, "O5": -1.07}, "work_function_eV": {"clean": 5.43, "with_it": 5.54}, "d_band_centre_of_the_bonded_atoms_when_clean_eV": -1.77, "largest_move_of_a_slab_atom_Å": 0.16, "wavenumbers_cm-1": "44 74 99 175 189 201 283 343 373 406 417 446 492 1443 1791", "poses_and_their_eV_above_it_on_the_structures_mesh": [["Rh to 3 Rh; C to 1 Rh; C to 3 Rh", 0.0], ["Rh to 3 Rh; C to 3 Rh; C to 1 Rh", 0.08], ["Rh to 4 Rh; C to 1 Rh (×2)", 0.19], ["Rh to 3 Rh; C to 1 Rh (×2)", 0.33], ["Rh to 3 Rh; C to 1 Rh", 0.48]], "structure_Å": "Rh1 0.00 0.00 2.13; C2 -1.87 -0.44 2.14; O3 -2.73 -0.55 2.94; C4 2.47 0.10 1.35; O5 2.13 0.17 2.54; Rh(s) -1.61 -0.72 0.15; Rh(s) 1.11 -0.75 0.00; Rh(s) -0.26 1.65 0.04; Rh(s) 3.83 -0.72 0.12; Rh(s) 2.47 1.67 0.06"}, "notes_on_the_results": {"doubts": ["It has a ligand that touches its Rh only by another atom than the usual C, which is 2.59 Å away."]}, "run_times": ["a search for a fragment's poses with the learned potential PET-MAD (69 atoms): 290 s on 16 vCPUs (AMD EPYC).", "relaxations with a learned potential, and not DFT (69 atoms): 15 s on one shared H100.", "rev-vdW-DF2 relaxation of a slab, 6 runs (64 to 69 atoms): 27 to 219 s each on 16 vCPUs (AMD EPYC).", "rev-vdW-DF2 single point on a slab, with a search for lower electronic states, 3 runs (64 to 69 atoms): 18 to 247 s each on 16 vCPUs (AMD EPYC).", "r²SCAN+rVV10 single point on a slab, with a search for lower electronic states, 2 runs (64 to 69 atoms): 101 to 146 s each on 16 vCPUs (AMD EPYC).", "optB88-vdW single point on a slab, with a search for lower electronic states, 2 runs (64 to 69 atoms): 40 to 47 s each on 16 vCPUs (AMD EPYC).", "RPBE single point on a slab, with a search for lower electronic states, 2 runs (64 to 69 atoms): 29 to 33 s each on 16 vCPUs (AMD EPYC).", "rev-vdW-DF2 force constants of an adsorbate by finite differences in the DFT code (69 atoms): 507 s on 16 vCPUs (AMD EPYC)."]}